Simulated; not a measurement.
{"formula": "CeInSn2Br8", "space_group": "P2/m", "property": "orbital make-up of the electronic states", "method": {"name": "r²SCAN+U (U = 1 eV on Ce), with Löwdin's projections of the states", "program": "dft", "known_error": "We haven't tested it with a U on an f shell, and without a U another choice of orbitals often changes a share by 10 to 60% of itself, and typically moves a centre by 0.1 eV, or by 0.3 for an early metal's d and 0.7 for a metal's p."}, "notes": ["The DFT code projects the states on free atoms' orbitals, made orthogonal by Löwdin's method, and our own script averages over energy, so counts and shares are approximate.", "A shell's centre is the mean energy of the middle 80% of its filled states, over all its element's atoms, and its marks are the means around their 10% and 90% points. Its count includes its share of the bonds, so a formally empty shell has one too.", "Energies are from the valence-band top, and states are counted down to −12 eV, or −17 for Ce 5d, In 5s, In 5p, Sn 5s, Sn 5p and Br 4p. A shell may have gaps between its marks, so its centre is a mean and needn't be a level. Weight in a distant band can pull a mark far out, and the centre too.", "The U lowers the filled states of the shell that it acts on and raises the empty ones, so these figures depend on its size.", "The shares of the highest filled and the lowest empty state are means over any states that are degenerate with them. Those within 0.3 eV can differ, since a flatter band nearby can outweigh that state.", "The rest of the states lies in shells that aren't named, such as most elements' outer s, or in no orbital, as between the atoms. Most metals' empty p shells aren't projected on, so their neighbours' counts and shares take in part of that weight.", "The d shell of Ce is wide enough to take in part of the neighbours' states, so its weight in the filled states can be too high.", "These states are calculated without spin–orbit coupling, which would split Br 4p, Ce 4f, In 5p and Sn 5p.", "The remaining notes are on the crystal's structure and ground state.", "In our tests on UO₂, CeO₂ and CeF₃, the gap in r²SCAN+U was about 1 to 3 eV too narrow (against the measured gaps in Chen and Kaltsoyannis, J. Phys. Chem. C 126, 11426, 2022; Lukens et al., Chemical Science, 2023; and Itoh et al., Journal of Luminescence, 2009).", "r²SCAN+U can choose the wrong magnetic order, or give one to a crystal that really has none."], "caution": "The crystal's structure or ground state is in some doubt; see the notes after the results.", "values": {"filled_shells": {"Ce 5d": {"electrons_per_atom": 1.6, "centre_eV": null, "lower_mark_eV": null, "upper_mark_eV": -1.7}, "Ce 4f": {"electrons_per_atom": 1.2, "centre_eV": -0.53, "lower_mark_eV": -2.0, "upper_mark_eV": -0.4}, "In 5s": {"electrons_per_atom": 1.9, "centre_eV": -2.39, "lower_mark_eV": -4.7, "upper_mark_eV": -0.3}, "In 5p": {"electrons_per_atom": 0.8, "centre_eV": null, "lower_mark_eV": null, "upper_mark_eV": -2.2}, "Sn 5s": {"electrons_per_atom": 2.0, "centre_eV": -5.64, "lower_mark_eV": -7.5, "upper_mark_eV": -1.0}, "Sn 5p": {"electrons_per_atom": 1.4, "centre_eV": null, "lower_mark_eV": null, "upper_mark_eV": -2.6}, "Br 4p": {"electrons_per_atom": 5.4, "centre_eV": -2.71, "lower_mark_eV": -4.1, "upper_mark_eV": -1.6}}, "shares_within_0.3_eV_of_the_valence_band_top_percent": {"Br 4p": 47, "In 5s": 42, "Sn 5s": 4, "Sn 5p": 2, "Ce 5d": 1, "Ce 4f": 1, "the rest": 2}, "shares_within_0.3_eV_of_the_conduction_band_bottom_percent": {"Ce 4f": 95, "Br 4p": 3, "Sn 5p": 2, "the rest": 1}, "shares_of_the_highest_filled_state_percent": {"Br 4p": 50, "In 5s": 38, "Sn 5s": 8, "Sn 5p": 1, "Ce 4f": 1, "the rest": 1}, "shares_of_the_lowest_empty_state_percent": {"Ce 4f": 94, "Sn 5p": 4, "Br 4p": 1, "the rest": 2}, "other_spins_edge_below_the_valence_band_top_eV": 0.0, "other_spins_edge_above_the_conduction_band_bottom_eV": 0.47, "top_and_bottom_have_opposite_spins": false}, "structure": {"cell": {"a": 6.874, "b": 9.069, "c": 7.213, "beta": 91.01}, "sites": [["Ce", "1a", 0, 0, 0], ["In", "1b", 0, 0.5, 0], ["Sn", "2l", 0.5, 0.2563, 0.5], ["Br", "2m", 0.2422, 0, 0.6678], ["Br", "2n", 0.2719, 0.5, 0.635], ["Br", "4o", 0.2519, 0.2299, 0.1572]], "relaxed_in": "r²SCAN+U (U = 1 eV on Ce)", "starting_structure": "a calculated one from the Alexandria database"}, "ground_state": {"method": "r²SCAN+U", "program": "dft", "energy_above_hull_meV_per_atom": 55, "magnetic_order": "ferromagnetic", "kind_of_order_is_decided_in_this_method": false}, "notes_on_the_results": {"notes": ["Part of Ce 5d lies far down, among the s bands, which pull its lower mark down to −14.1 eV, and can pull its centre too, which comes out at −4.18 eV, so neither is given as a value.", "Part of In 5p lies far down, among the s bands, which pull its lower mark down to −15.0 eV, and can pull its centre too, which comes out at −4.84 eV, so neither is given as a value.", "Part of Sn 5p lies far down, among the s bands, which pull its lower mark down to −14.0 eV, and can pull its centre too, which comes out at −4.57 eV, so neither is given as a value.", "The remaining notes are on the crystal's structure and ground state.", "The magnetic order is undecided, since the lowest states are too close to rank with confidence.", "The electrons with a U may settle in several states, and this is the lowest that a search found in this cell."]}, "run_times": {"this_property": ["r²SCAN+U single point with density of states (12 atoms, 48 k-points, 384-point k-mesh for the density of states, spin-polarised): 42 s on 16 vCPUs (AMD EPYC)."]}}